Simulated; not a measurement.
{"formula": "MnZn6", "space_group": "Fm-3m", "property": "electric field gradients and quadrupole couplings", "method": {"name": "r²SCAN", "program": "dft", "known_error": "In our tests on 74 crystals, none a known magnet or with a U, 83 quadrupole couplings lay typically 10% from the measured ones, but small ones can be far off, and in four salts with nearly degenerate d orbitals Fe's Mössbauer splittings were mostly 1.6 to 3 times too large."}, "notes": ["The gradients are for atoms at rest. Vzz is the tensor's principal value of largest size. A coupling is the size of eQVzz/h, for the isotope's tabulated quadrupole moment Q (Stone, IAEA, INDC(NDS)-0833, 2021).", "The remaining notes are on the crystal's structure and ground state.", "r²SCAN can give a metal moments that are too large, or that the real one lacks, and can choose the wrong order."], "caution": "Some of these results are doubtful; see the notes after them.", "structure": {"cell": {"a": 7.492}, "sites": [["Mn", "4a", 0, 0, 0], ["Zn", "24d", 0, 0.25, 0.25]], "relaxed_in": "r²SCAN", "starting_structure": "a calculated one, made by putting other elements into a structure from the Materials Project or the Crystallography Open Database and relaxing it with the learned potential PET-OMat"}, "values": {"sites": {"Mn": {"Vzz_1e21_V_per_m2": 0.31, "asymmetry": 0.0, "isotope": "55Mn", "quadrupole_coupling_size_MHz": 2.43, "highest_NQR_line_MHz": 0.73}, "Zn": {"Vzz_1e21_V_per_m2": -7.21, "asymmetry": 0.31, "Vzz_axis": "along ⟨110⟩ (towards a neighbouring Mn)", "isotope": "67Zn", "quadrupole_coupling_size_MHz": 21.3, "highest_NQR_line_MHz": 6.27}}}, "ground_state": {"method": "r²SCAN", "program": "dft", "energy_above_hull_meV_per_atom": 19, "magnetic_order": "antiferromagnetic"}, "notes_on_the_results": {"notes": ["At Mn, a coarser mesh of k-points may change the gradient by up to a quarter, or by 0.04 × 10²¹ V/m² where it is small.", "The gradients are those of the magnetic state, whose order, uneven filling of the orbitals or slight distortion can give a site a gradient or an asymmetry that the structure's symmetry forbids. Where it makes a site's atoms differ, the largest is given. Vzz runs from −7.21 to −5.97 at Zn. An NQR line leaves out the hyperfine field of that order, which would split it.", "The remaining notes are on the crystal's structure and ground state.", "In its magnetic order, a distortion strains the crystal by up to 2.6%, which is averaged out in the structure that is given."]}, "run_times": {"this_property": ["r²SCAN single point with electric field gradients, 2 runs (14 atoms, spin-polarised): 19 s (567 k-points) and 28 s (864 k-points) on 16 vCPUs (AMD EPYC)."]}}